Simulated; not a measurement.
{"material": "amorphous Si₈₅C₁₅ at 2.435 g/cm³", "family": "covalent amorphous films", "design": {"base": "Si", "second": "C", "second_percent": 15, "third": null, "third_percent": 0, "fourth": null, "fourth_percent": 0, "packing": 102}, "nominal_atomic_percent": {"C": 15.0, "Si": 85.0}, "method": "One cell of this glass, which learned potentials quenched from the melt and DFT then relaxed. One cell's values scatter about the glass's. Springs hindered gas molecules from forming while it was hot, and where there is Si they also hinder any O from bonding to C or H. The density is an input. So fast a quench leaves far more dangling bonds than a real film has, and the composition may really crystallise or unmix. VASP then calculated the cells in r²SCAN+rVV10 at one k-point, without spin. A cell counts as relaxed if no force is over 0.15 eV/Å. A learned potential proposes how the ions follow a strain or a field, and directions in which it slides are pinned. That can leave one cell's modulus a fifth too high. The moduli are Voigt's averages, an upper bound. Neighbours are counted within 0.4 Å of the sum of their covalent radii but not across four-membered rings, and their means are over the atoms other than hydrogen. The mean bond length averages each kind of bond's median, and leaves out bonds to hydrogen. The formation energy is from the elements' crystals and molecules, whose runs had their own cutoff and k-meshes, with no correction. The electrons' responses are plain r²SCAN's. The spectrum is of independent electrons on a finer mesh, with the empty bands raised by HSE06's shift. The index is at 633 nm, from ε∞ in a finite field, with that spectrum's dispersion. A defect's absorption can pull a cell's index below √ε∞.", "check_against_measurements": {"summary": "Against measurements on deposited films, at their measured densities, this method's mean error, and its root-mean-square error in a change, were: Young's modulus 15% high and 31% (9 cases, and 4 with no value); index 31% high and 76% (10 cases, and 7 with no value); dielectric constant κ 4% low and 23% (13 cases, and 1 with no value). Over amorphous materials of all sorts, they were 1% high and 2% for 50 bond lengths, and 1% high and 13% for 53 coordination numbers. The index did no better than predicting no change. No formation energy or thermal conductivity was compared.", "properties": {"Young's modulus": {"bar": "missed, with an error in a change of 31%, against a bar of 22% and 143% for predicting no change", "least_change_taken_as_resolved": "37%"}, "dielectric constant κ": {"bar": "missed, with an error in a change of 23%, against a bar of 15% and 40% for predicting no change", "least_change_taken_as_resolved": "27%"}, "mean bond length": {"bar": "missed, with an error in a change of 2.7% among films, against a bar of 2% and 22% for predicting no change", "least_change_taken_as_resolved": "4%"}, "mean coordination number": {"bar": "missed, with an error in a change of 13% (15% among films), against a bar of 10% and 69% for predicting no change", "least_change_taken_as_resolved": "17%"}}, "failed": {"refractive index": "an error in a change of 76%, against a bar of 3.5% and 18% for predicting no change"}}, "atoms_in_the_cell": {"C": 15, "Si": 85}, "density_g_per_cm3": 2.435, "youngs_modulus_gpa": 125.615, "mean_coordination": 3.94, "mean_bond_length_angstrom": 2.237, "formation_energy_ev_per_atom": 0.22, "pressure_gpa": -2.266, "bulk_modulus_gpa": 85.237, "shear_modulus_gpa": 50.07, "failures": [], "structure_from_the_learned_potential": {"cubic_cell_side_angstrom": 12.053, "positions_angstrom": {"C": [[8.162, 11.577, 8.192], [10.448, 9.816, 9.278], [0.087, 9.769, 5.123], [9.522, 9.119, 6.528], [9.586, 11.243, 4.069], [1.562, 0.394, 6.042], [0.692, 8.249, 10.486], [10.797, 11.881, 6.845], [11.92, 7.623, 7.628], [8.365, 1.483, 5.781], [1.104, 10.425, 8.137], [2.112, 2.527, 4.025], [0.748, 11.901, 3.04], [7.002, 10.557, 5.634], [11.248, 1.795, 4.649]], "Si": [[11.418, 6.471, 4.593], [7.447, 4.1, 1.518], [8.898, 8.726, 9.684], [7.655, 2.081, 4.136], [8.964, 5.656, 6.817], [5.749, 8.183, 10.827], [6.41, 9.233, 6.914], [8.1, 11.999, 3.02], [0.747, 11.972, 9.262], [2.533, 7.758, 10.451], [3.931, 3.929, 11.842], [3.87, 5.758, 1.262], [4.688, 1.24, 9.442], [11.365, 10.638, 3.54], [5.354, 11.229, 10.436], [9.983, 0.561, 5.319], [6.201, 10.819, 3.91], [1.412, 6.624, 7.264], [2.597, 10.167, 0.651], [2.901, 9.988, 7.602], [2.811, 8.158, 6.079], [10.923, 6.095, 8.347], [11.139, 1.226, 8.15], [9.379, 7.193, 11.504], [5.653, 5.157, 2.724], [9.739, 10.606, 7.703], [4.688, 3.633, 6.395], [10.758, 1.733, 0.826], [8.267, 7.859, 3.618], [1.126, 3.258, 2.594], [11.56, 6.778, 10.667], [9.49, 0.275, 11.535], [4.039, 9.438, 9.624], [0.55, 7.305, 2.826], [4.897, 5.757, 7.648], [3.814, 1.967, 3.432], [5.036, 7.517, 5.991], [1.583, 8.935, 4.259], [7.586, 11.84, 0.717], [0.443, 9.511, 11.909], [11.114, 10.934, 10.664], [4.178, 1.976, 1.143], [0.844, 1.033, 1.474], [7.284, 4.519, 9.959], [6.973, 9.503, 0.566], [2.286, 10.734, 2.924], [8.982, 3.094, 6.657], [11.25, 8.977, 1.8], [2.836, 5.839, 8.967], [3.377, 11.901, 6.243], [0.059, 9.004, 8.865], [11.325, 2.944, 6.176], [7.245, 0.187, 6.654], [10.999, 3.536, 9.242], [1.592, 5.435, 1.75], [4.09, 11.785, 4.026], [8.297, 7.873, 7.526], [6.017, 7.226, 3.785], [0.945, 1.098, 4.435], [6.493, 1.962, 0.653], [7.052, 10.3, 9.05], [9.221, 5.905, 4.499], [6.609, 6.562, 9.104], [1.396, 1.875, 7.197], [10.882, 2.743, 3.033], [10.71, 3.692, 11.607], [8.722, 3.11, 8.896], [2.39, 1.457, 9.993], [8.661, 9.81, 5.014], [5.734, 2.956, 10.709], [0.572, 4.932, 5.892], [5.555, 3.304, 4.242], [2.718, 0.458, 0.119], [0.562, 4.99, 11.73], [5.065, 1.322, 7.147], [5.519, 9.033, 2.386], [8.951, 0.867, 9.306], [2.386, 3.481, 5.637], [8.897, 3.897, 3.332], [8.672, 4.952, 11.757], [3.903, 8.023, 0.367], [2.156, 3.914, 10.324], [8.982, 8.424, 1.412], [11.173, 8.357, 6.026], [0.391, 11.069, 6.486]]}}, "structure_relaxed_by_dft": {"cubic_cell_side_angstrom": 12.053, "positions_angstrom": {"C": [[8.164, 11.599, 8.214], [10.433, 9.826, 9.29], [0.105, 9.744, 5.122], [9.557, 9.141, 6.536], [9.622, 11.251, 4.071], [1.601, 0.352, 6.031], [0.621, 8.257, 10.502], [10.829, 11.888, 6.862], [11.892, 7.587, 7.656], [8.39, 1.478, 5.789], [1.108, 10.409, 8.13], [2.157, 2.501, 4.032], [0.781, 11.887, 3.025], [7.053, 10.569, 5.631], [11.287, 1.789, 4.662]], "Si": [[11.401, 6.453, 4.583], [7.446, 4.122, 1.537], [8.867, 8.731, 9.673], [7.706, 2.106, 4.133], [8.896, 5.676, 6.914], [5.652, 8.042, 10.764], [6.42, 9.237, 6.89], [8.185, 0.02, 3.022], [0.795, 11.992, 9.222], [2.434, 7.69, 10.4], [3.904, 3.908, 11.874], [3.849, 5.713, 1.314], [4.692, 1.231, 9.504], [11.39, 10.638, 3.543], [5.18, 11.099, 10.333], [10.019, 0.559, 5.333], [6.323, 10.891, 3.91], [1.381, 6.584, 7.256], [2.62, 10.087, 0.668], [2.894, 9.928, 7.551], [2.788, 8.095, 6.048], [10.791, 6.17, 8.451], [11.118, 1.276, 8.172], [9.219, 7.306, 11.596], [5.669, 5.162, 2.751], [9.757, 10.628, 7.714], [4.723, 3.584, 6.416], [10.794, 1.768, 0.8], [8.334, 7.8, 3.729], [1.152, 3.234, 2.591], [11.426, 6.851, 10.76], [9.532, 0.309, 11.522], [3.969, 9.267, 9.518], [0.513, 7.313, 2.8], [4.885, 5.731, 7.632], [3.867, 1.921, 3.442], [5.03, 7.531, 5.955], [1.583, 8.904, 4.244], [7.701, 11.87, 0.748], [0.429, 9.533, 11.922], [11.125, 10.964, 10.644], [4.222, 1.948, 1.158], [0.876, 1.036, 1.459], [7.248, 4.514, 9.963], [6.258, 10.037, 0.112], [2.313, 10.691, 2.92], [8.977, 3.07, 6.681], [11.179, 9.005, 1.816], [2.803, 5.795, 8.935], [3.433, 11.845, 6.219], [0.034, 8.997, 8.87], [11.322, 2.964, 6.17], [7.273, 0.187, 6.661], [10.975, 3.618, 9.256], [1.56, 5.427, 1.777], [4.143, 11.715, 3.993], [8.319, 7.928, 7.472], [6.024, 7.27, 3.742], [0.987, 1.07, 4.43], [6.551, 1.977, 0.696], [7.041, 10.294, 9.012], [9.229, 5.844, 4.598], [6.619, 6.534, 9.053], [1.392, 1.796, 7.22], [10.912, 2.749, 3.043], [10.685, 3.763, 11.619], [8.7, 3.128, 8.909], [2.401, 1.474, 10.042], [8.711, 9.818, 5.026], [5.73, 2.961, 10.769], [0.615, 4.905, 5.834], [5.591, 3.283, 4.259], [2.749, 0.417, 0.139], [0.529, 5.049, 11.75], [5.092, 1.267, 7.185], [6.346, 9.14, 2.315], [8.962, 0.895, 9.317], [2.426, 3.449, 5.658], [8.934, 3.915, 3.331], [8.628, 4.999, 11.769], [3.785, 7.855, 0.234], [2.111, 3.915, 10.352], [8.841, 8.535, 1.544], [11.177, 8.346, 6.034], [0.402, 11.044, 6.474]]}}, "run_times": ["melt and quenches on learned NEPs in LAMMPS, and an anneal on PET-MAD-S 1.6, 6 runs (100 atoms): 4,118 to 4,319 s each on 4 vCPUs (AMD EPYC).", "r²SCAN+rVV10 relaxation in VASP, 6 runs (100 atoms): 329 to 1,067 s each on 16 vCPUs (AMD EPYC, Intel Xeon).", "r²SCAN response to a field in VASP, 2 runs (100 atoms): 987 to 1,978 s each on 16 vCPUs (AMD EPYC, Intel Xeon).", "r²SCAN+rVV10 force constants in VASP, 2 runs (100 atoms): 383 to 567 s each on 16 vCPUs (Intel Xeon).", "r²SCAN+rVV10 elastic constants in VASP, 6 runs (100 atoms): 861 to 1,426 s each on 16 vCPUs (AMD EPYC).", "HSE06 levels in VASP, 4 runs (100 atoms): 102 to 143 s each on 16 vCPUs (AMD EPYC).", "r²SCAN optical spectrum in VASP, 4 runs (100 atoms): 434 to 852 s each on 16 vCPUs (AMD EPYC, Intel Xeon).", "r²SCAN response to a field in VASP, with no result, 2 runs: 85 to 125 s each on 16 vCPUs (AMD EPYC)."]}